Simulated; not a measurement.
{"formula": "YRuAl", "space_group": "Pnma", "property": "orbital make-up of the electronic states", "method": {"name": "r²SCAN, with Löwdin's projections of the states", "program": "our DFT code", "known_error": "In our tests on 61 crystals, our DFT code and VASP agreed within 0.05 eV on a centre and 1 point on a share nine times in ten, but another choice of orbitals often changes a share by 10 to 60% of itself, and typically moves a centre by 0.1 eV, or by 0.3 for an early metal's d and 0.7 for a metal's p."}, "notes": ["Our DFT code projects the states on free atoms' orbitals, made orthogonal by Löwdin's method, and our own script averages over energy, so counts and shares are approximate.", "A shell's centre is the mean energy of the middle 80% of its filled states, over all its element's atoms, and its marks are the means around their 10% and 90% points. Its count includes its share of the bonds, so a formally empty shell has one too.", "Energies are from the Fermi level, and states are counted down to −12 eV, or −17 for Y 4d and Al 3p. A shell may have gaps between its marks, so its centre is a mean and needn't be a level. Weight in a distant band can pull a mark far out, and the centre too.", "Densities of states are of both spins, and are converged to about 5%, except beside narrow peaks and in dips. Those at the Fermi level are averaged over about 0.1 eV, so beside a steep edge they take in its tail.", "The rest of the states lies in shells that aren't named, such as most elements' outer s, or in no orbital, as between the atoms. Most metals' empty p shells aren't projected on, so their neighbours' counts and shares take in part of that weight.", "The d shell of Y is wide enough to take in part of the neighbours' states, so its weight in the filled states and at the Fermi level can be too high."], "caution": "The crystal's structure or ground state is in some doubt; see the notes after the results.", "values": {"filled_shells": {"Y 4d": {"electrons_per_atom": 2.0, "centre_eV": -2.37, "lower_mark_eV": -4.9, "upper_mark_eV": -0.6}, "Ru 4d": {"electrons_per_atom": 7.7, "centre_eV": -1.94, "lower_mark_eV": -3.5, "upper_mark_eV": -0.9}, "Al 3p": {"electrons_per_atom": 2.0, "centre_eV": -2.94, "lower_mark_eV": -5.5, "upper_mark_eV": -0.7}}, "states_at_the_fermi_level_per_eV_per_atom": 0.47, "mean_states_per_eV_per_atom_in_ranges_from_the_fermi_level": {"−1.5 to 0 eV": 0.84, "−0.3 to 0 eV": 0.46, "0 to 0.3 eV": 0.55, "0 to 1.5 eV": 0.66}, "shares_at_the_fermi_level_percent": {"Ru 4d": 36, "Y 4d": 26, "Al 3p": 25, "the rest": 13}, "states_at_the_fermi_level_per_eV_per_atom_of_its_element": {"Y 4d": 0.37, "Ru 4d": 0.51, "Al 3p": 0.35}}, "structure": {"cell": {"a": 6.948, "b": 4.086, "c": 15.929}, "sites": [["Y", "4c", 0.0329, 0.25, 0.2192], ["Y", "4c", 0.1572, 0.25, 0.4369], ["Ru", "4c", 0.2304, 0.25, 0.0634], ["Ru", "4c", 0.2588, 0.25, 0.8128], ["Al", "4c", -0.0003, 0.25, 0.9337], ["Al", "4c", 0.1402, 0.25, 0.6503]], "relaxed_in": "r²SCAN", "starting_structure": "a guess, made by putting other elements into another crystal's structure, and relaxing or resizing it with learned potentials"}, "ground_state": {"method": "r²SCAN", "program": "our DFT code", "energy_above_hull_meV_per_atom": 18, "magnetic_order": "none"}, "notes_on_the_results": {"notes": ["Within 1.5 eV of the Fermi level the density of states, per eV and atom and averaged over about 0.1 eV, is highest (1.95) at −1.45 eV. It stays above half of that from −2.68 to −1.07 eV, which reaches beyond those 1.5 eV. Within 1.5 eV of the Fermi level it is lowest (0.42) at −0.30 eV.", "The remaining notes are on the crystal's structure and ground state.", "Another structure of this formula, one from OQMD in space group Pnma too but with its atoms arranged differently, lies 9 meV per atom below the crystal."]}, "run_times": {"this_property": ["Our DFT code, r²SCAN single point with density of states (24 atoms, 135 k-points, 800-point k-mesh for the density of states): 2.4 min on 16 vCPUs (Intel Xeon)."]}}